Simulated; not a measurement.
{"formula": "Na2MnTiF8", "space_group": "Cmmm", "property": "Bader charges", "method": {"name": "r²SCAN+U (U = 1.7 eV on Mn and 1.4 eV on Ti), with Bader's analysis of the density", "program": "our DFT code", "known_error": "In our tests on over 100 crystals, our DFT code's and VASP's mean charges of an element differed by 0.01 e in the median, and by about 0.3 e at most, in perchlorates, where our DFT code's match a calculation with all the electrons."}, "notes": ["Sites are numbered by element in the order of the structure's list, and are given only where an element's atoms differ by 0.05 e or more.", "A Bader charge is not an oxidation state: in a salt it's usually smaller, and in an alloy it also counts how the atoms share the space.", "Our own script averages the atoms' charges, and gives any maximum of the density on a bond between two like atoms of a non-metal or metalloid to those atoms.", "The remaining notes are on the crystal's structure and ground state.", "In our tests on five chlorides and bromides, the gap in r²SCAN with a U was up to 1.5 eV too narrow. We have tested no fluoride, whose gap may be several eV too narrow.", "r²SCAN+U can choose the wrong magnetic order, or give one to a crystal that really has none."], "caution": "The crystal's structure or ground state is in some doubt; see the notes after the results.", "structure": {"cell": {"a": 6.836, "b": 7.137, "c": 6.644}, "sites": [["Na", "4k", 0, 0, 0.2464], ["Mn", "2b", 0.5, 0, 0], ["Ti", "2c", 0.5, 0, 0.5], ["F", "4g", 0.2164, 0, 0], ["F", "4h", 0.2277, 0, 0.5], ["F", "8n", 0, 0.3216, 0.2896]], "relaxed_in": "r²SCAN+U (U = 1.7 eV on Mn and 1.4 eV on Ti)", "starting_structure": "a calculated one from the Alexandria database"}, "values": {"mean_charges_e": {"Na": 0.91, "Mn": 1.65, "Ti": 2.59, "F": -0.76}, "charges_of_unlike_sites_e": {"F1": -0.82, "F2": -0.72, "F3": -0.74}, "mean_basin_volumes_Å3": {"Na": 8.0, "Mn": 11.6, "Ti": 6.5, "F": 16.0}}, "ground_state": {"method": "r²SCAN+U", "program": "our DFT code", "energy_above_hull_meV_per_atom": 54, "magnetic_order": "ferromagnetic", "kind_of_order_is_decided_in_this_method": false}, "notes_on_the_results": {"notes": ["The remaining notes are on the crystal's structure and ground state.", "The magnetic order is undecided, since the lowest states are too close to rank with confidence.", "The gap depends on the order: in r²SCAN+U and on the same k-points, another state, with opposed spins and no net moment, has a gap that is 0.18 eV wider."]}, "run_times": {"this_property": ["Our DFT code, r²SCAN+U single point with Bader charges (12 atoms, 256 k-points, spin-polarised): 30 s on 4 vCPUs (AMD EPYC)."]}}